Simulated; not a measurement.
{"series": "Guests making the same hops into vacancies of amorphous Ta₃₆Si₁₄N₅₀, in which only the guest changes", "guest": "P", "host": "amorphous Ta₃₆Si₁₄N₅₀", "what": "One P atom on a site of Ta, hopping into a vacancy of that site's element beside it. A real glass needn't diffuse by vacancies, which can close up, above all when it's warm.", "method": "Plane-wave PAW DFT in our DFT code, in neutral cells at the host's own lattice, with a Gaussian smearing of 0.1 eV and no vibrational terms. r²SCAN relaxed the atoms to about 0.025 eV/Å, and ran climbing-image elastic bands to 0.06, at the one k-point (¼, ¼, ¼) and without the program's default test that a top has only one unstable direction. Its energies are single points with a search for lower electronic states, on a shifted 2×2×2 mesh, with a smooth cutoff centred on 510 eV, and are extrapolated to no smearing. PBEsol and RPBE have the same structures, scaled to the host's volume in that functional, with no relaxation or search of their own, so a very low barrier can come out negative. They start from r²SCAN's state, or for a foreign guest from V to Ni afresh, with a moment on it.", "search": "The learned potential PET-MAD-S 1.6 tried 24 random vacancies, each with up to three of its nearest like atoms. 20 stayed open at both ends of a hop with a barrier, and each took its easiest such hop. r²SCAN ran 12 of them for the host's own atom, and these are among those that it confirmed. So they aren't a fair sample of all its sites, and probably favour that atom over a guest. A guest starts from that atom's band. The potential also relaxed three bowed paths for it, and r²SCAN ran the lowest that went another way, if that was about as low. Other neighbours' hops, and the vacancy's way back round the guest, weren't tried.", "definitions": "The substitution energy is that of exchanging a host atom for the guest, with both elements as reservoirs. It and the binding count from any lower state to which the host relaxed once its atom was put back (host_settled_by_eV). A vacancy's formation energy is against its own element too. The binding is positive where the guest makes the vacancy cheaper to form. The barrier is the path's top over its start. The activation over the host's own atom is the guest's barrier, less that atom's on the same hop and less the binding. An element's reference is its crystal, relaxed in each functional: black P, which swells by over 30% in RPBE; body-centred cubic Ta. A rate is (kT/h) exp(−barrier/kT), with that prefactor assumed, for a guest that is already at the start. It ignores the hop back, and so is no rate of diffusion. Neighbours lie within 0.45 Å of the sum of the two covalent radii. Charges and volumes are Bader's, and are null where the program warned of unstable basins at or beside the guest, and for Be, whose charges proved erratic. Moments are Hirshfeld's, and in a host that is otherwise no magnet a small one on the cell alone may be an artefact. atoms_near lists those within 3.6 Å of the guest, by their x, y and z from it in Å. band is at the one k-point, and gives each image's distance of the guest from its start in Å, and its energy in eV. Of the other bands, an unfinished one was usually stopped as too high, so its top is no saddle, and one to no well ends under 0.05 eV below its top. band's_warnings are the program's own codes. estimated_change_at_a_relaxed_volume_eV comes from the pressures and the bulk modulus, and isn't included in any value.", "lab_check": "This sort of host hasn't been checked. In metallic glasses, changes between guests in the main method's mean activation over the host's own atom missed those in measured activation energies of diffusion by 105% of their size.", "known_errors": "Sites differ, and one guest's barriers in one host scatter by a median 60% of their mean. A missed path leaves a barrier too high. Twice as many bowed paths from another seed moved 48 barriers by a mean of 0.000 eV (0.0% of their mean size). Going from the one k-point to the mesh moved 1309 barriers of voids and vacancies by a mean of 0.05 eV (5% of their mean size), and a 3×3×3 mesh then moved 16 voids' barriers by a mean of 0.02 eV (1% of their mean size). VASP's r²SCAN, on the same structures, differed from 23 barriers by a mean of 0.005 eV (0.5% of their mean size). The test of a top's order left 13 voids' barriers unchanged, 12 of them in metallic glasses. Three more, in trial cells of nitrides, gave no comparison, as the repeat found a lower start. No larger cell was tried.", "the_host": {"cells": "3 periodic cells with no surface, chosen from four or five for a low energy and no strong Bragg peak, though so small a cell can be partly ordered or demixed. Learned potentials quenched them from the melt (NEP89, under 1 GPa, at about 500 K/ps; PET-MAD-S 1.6 at about 200 K/ps), with springs to keep hot anions from pairing. The learned PET-MAD-S 1.6 annealed each briefly and kept whichever of 320 or more local disturbances, swaps of unlike atoms among them, lowered it, and r²SCAN relaxed it to about zero stress. Such a glass can still settle further, and a deposited film can be more porous, less pure or crystalline.", "atoms_in_a_cell": {"N": 56, "Si": 16, "Ta": 40}, "in_r²SCAN_without_spin": {"density_g_cm3": 10.23, "one_cell's_rough_bulk_modulus_GPa": 190, "states_at_the_Fermi_level_per_eV_and_atom": 0.2}}, "over_the_hops": {"on_Ta_sites": {"substitution_energy_eV": {"count": 1, "mean": {"r²SCAN": 2.03, "PBEsol": 1.75, "RPBE": 1.98}, "methods'_agreement_beyond_0.05_eV": {"on_each_member's_sign": {"agree": 1, "disagree": 0}}}, "binding_to_the_vacancy_eV": null, "barrier_eV": {"count": 1, "mean": {"r²SCAN": 1.89, "PBEsol": 1.41, "RPBE": 1.75}, "methods'_agreement_beyond_0.05_eV": {"on_each_member's_sign": {"agree": 1, "disagree": 0}}}, "activation_over_the_host's_own_atom_eV": null}}, "hops": [{"hop": 1, "cell": 2, "between_sites_of": "Ta", "no_binding": "The guest's places with and without the vacancy are 1.3 Å apart, so the difference between two sites might count as binding.", "barrier_eV": {"r²SCAN": 1.89, "PBEsol": 1.41, "RPBE": 1.75}, "substitution_energy_eV": {"r²SCAN": 2.03, "PBEsol": 1.75, "RPBE": 1.98}, "barrier_of_the_host's_own_atom_eV": {"r²SCAN": 1.01, "PBEsol": 0.99, "RPBE": 1.01}, "vacancy's_formation_energy_with_no_guest_eV": {"r²SCAN": 2.25, "PBEsol": 2.56, "RPBE": 1.8}, "log10_of_the_hop's_rate_per_s": {"100 °C": {"r²SCAN": -12.6, "PBEsol": -6.1, "RPBE": -10.8, "spread": 6.5}, "400 °C": {"r²SCAN": -1.0, "PBEsol": 2.6, "RPBE": 0.0, "spread": 3.6}}, "in_r²SCAN": {"with_no_vacancy": {"distance_from_the_site_Å": 0.5, "neighbours": {"N": {"count": 3, "shortest_Å": 1.67, "mean_Å": 1.77}, "Ta": {"count": 5, "shortest_Å": 2.63, "mean_Å": 2.82}}, "charge_e": 1.61, "volume_Å³": 9.9, "moment_μB": 0.0}, "at_the_start": {"neighbours": {"N": {"count": 2, "shortest_Å": 1.64, "mean_Å": 1.66}, "Ta": {"count": 2, "shortest_Å": 2.37, "mean_Å": 2.57}}, "charge_e": 1.5, "volume_Å³": 11.6, "moment_μB": 0.0, "atoms_near": "N 0.56 -1.51 0.30; N -1.54 0.50 0.42; Ta 1.72 1.63 0.01; N 0.01 2.72 0.49; Ta 2.29 -0.92 1.26; Si -1.73 2.28 0.54; N -1.77 -1.58 -1.75; N -1.19 1.30 -2.51; Si -0.11 -3.08 0.10; N 1.47 -0.03 2.76; N 0.84 -0.95 -3.01; Ta 2.25 0.38 -2.47; N 1.61 2.26 -1.94; N -1.44 -2.97 1.14"}, "at_the_top": {"neighbours": {"N": {"count": 4, "shortest_Å": 1.72, "mean_Å": 1.93}, "Ta": {"count": 2, "shortest_Å": 3.07, "mean_Å": 3.15}}, "charge_e": null, "moment_μB": 0.0, "atoms_near": "N 1.20 -0.98 -0.74; N -0.56 0.19 1.75; N 1.53 1.06 0.66; N -0.98 -1.93 -0.25; Si 0.68 1.31 2.23; N -1.97 1.84 -0.04; Si 0.35 -2.37 -1.30; Ta 3.02 -0.29 -0.48; Ta 1.84 2.31 -1.29; Ta -2.67 0.73 1.73; N 0.13 3.41 -1.10"}, "moving_most_across_the_top": "the guest", "jump_Å": 2.04, "neighbours_left_behind": 2, "other_atoms_that_moved_over_1_Å": [], "band": [[0.0, 0.0], [0.6, 0.63], [1.1, 0.16], [0.6, 0.66], [1.0, 0.5], [1.4, 1.55], [1.7, 1.74], [1.9, 1.52], [2.0, 0.57], [2.0, 0.82], [2.0, 1.14]], "band's_warnings": ["neb_end_point"], "other_bands'_tops_eV": ["2.87"], "moved_with_spin": false, "rise_in_the_cell's_pressure_from_start_to_top_GPa": -0.73, "estimated_change_at_a_relaxed_volume_eV": {"barrier": -0.01}}}], "run_times": ["r²SCAN relaxations and elastic bands in our DFT code, for a hop into a vacancy (111 atoms): 35 s on one H200.", "searches for lower electronic states, and single points in r²SCAN, PBEsol and RPBE, in our DFT code, 3 runs (111 to 112 atoms): 42 to 115 s each on one H200.", "a search for paths on the learned potential PET-MAD-S 1.6 (111 atoms): 714 s on 4 vCPUs (AMD EPYC).", "r²SCAN relaxations and elastic bands in our DFT code, for a hop into a vacancy (111 atoms): 160 s on one H100.", "searches for lower electronic states, and single points in r²SCAN, PBEsol and RPBE, in our DFT code, 3 runs (111 to 112 atoms): 43 to 98 s each on one H100.", "r²SCAN relaxations in our DFT code, of a guest on the host's site (112 atoms): 485 s on 8 vCPUs (Intel Xeon).", "r²SCAN relaxation of an element's crystal in our DFT code, 2 runs (1 to 4 atoms): 11 to 27 s each on 8 vCPUs (AMD EPYC).", "PBEsol relaxation of an element's crystal in our DFT code, 2 runs (1 to 4 atoms): 8 to 21 s each on 8 vCPUs (AMD EPYC).", "RPBE relaxation of an element's crystal in our DFT code, 2 runs (1 to 4 atoms): 9 to 36 s each on 8 vCPUs (AMD EPYC)."]}